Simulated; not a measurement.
{"formula": "FePd2F8", "space_group": "C2/m", "property": "Bader charges", "method": {"name": "r²SCAN+U (U = 2.5 eV on Fe), with Bader's analysis of the density", "program": "our DFT code", "known_error": "In our tests on over 100 crystals, our DFT code's and VASP's mean charges of an element differed by 0.01 e in the median, and by about 0.3 e at most, in perchlorates, where our DFT code's match a calculation with all the electrons."}, "notes": ["Sites are numbered by element in the order of the structure's list, and are given only where an element's atoms differ by 0.05 e or more.", "A Bader charge is not an oxidation state: in a salt it's usually smaller, and in an alloy it also counts how the atoms share the space.", "Our own script averages the atoms' charges, and gives any maximum of the density on a bond between two like atoms of a non-metal or metalloid to those atoms.", "Electrons between the atoms, as in an electride, count as an atom's unless the density has a maximum there.", "The remaining notes are on the crystal's structure and ground state.", "r²SCAN+U can choose the wrong magnetic order, or give one to a crystal that really has none."], "caution": "The crystal's structure or ground state is in some doubt; see the notes after the results.", "values": {"mean_charges_e": {"Fe": 2.16, "Pd": 1.44, "F": -0.63}, "charges_of_unlike_sites_e": {"F1": -0.65, "F2": -0.57, "F3": -0.65}, "mean_basin_volumes_Å3": {"Fe": 7.3, "Pd": 13.8, "F": 13.2}}, "structure": {"cell": {"a": 8.876, "b": 6.619, "c": 4.833, "beta": 97.26}, "sites": [["Fe", "2a", 0, 0, 0], ["Pd", "4i", 0.3735, 0, 0.7485], ["F", "4i", 0.1506, 0, 0.7462], ["F", "4i", 0.4085, 0, 0.2554], ["F", "8j", 0.1197, 0.2001, 0.2296]], "relaxed_in": "r²SCAN+U (U = 2.5 eV on Fe)", "starting_structure": "a calculated one from the Alexandria database"}, "ground_state": {"method": "r²SCAN+U", "program": "our DFT code", "energy_above_hull_meV_per_atom": 84, "magnetic_order": "antiferromagnetic", "kind_of_order_is_decided_in_this_method": false}, "notes_on_the_results": {"notes": ["The remaining notes are on the crystal's structure and ground state.", "The magnetic order is undecided, since the lowest states are too close to rank with confidence.", "The crystal comes out as a metal with its U, which suits insulators: a U favours moments, and an order of charges or orbitals that would open a gap can be missed."]}, "run_times": {"this_property": ["Our DFT code, r²SCAN+U single point with Bader charges (22 atoms, 320 k-points, spin-polarised): 74 s on 16 vCPUs (AMD EPYC)."]}}